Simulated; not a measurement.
{"formula": "BaTiS3", "space_group": "P2_1/m", "property": "band gap under pressure", "method": {"name": "r²SCAN+rVV10, from cells of slightly less and more volume with the shape and atoms relaxed, at 0 K", "program": "dft", "known_error": "In our tests of r²SCAN on nine mostly stiff crystals without moments, the gap's dE/d ln V was on average 1.0 eV from the measured one and its dE/dP 7 meV per GPa, though a soft crystal's error per GPa can be many times that."}, "notes": ["The remaining notes are on the crystal's structure and ground state.", "The gap in r²SCAN+rVV10 is typically 20 to 30% too narrow, by our tests."], "caution": "The crystal's structure or ground state is in some doubt; see the notes after the results.", "values": {"gap_slope_with_pressure_meV_per_GPa": -80.2, "gap_slope_with_log_volume_eV": 2.63, "least_direct_gap_slope_with_log_volume_eV": 1.47, "hydrostatic_bulk_modulus_GPa": 32.8}, "measured": ["Measured on BaTiS3 (P63/mmc): bulk modulus 55.4 GPa (powder, synchrotron XRD in a diamond anvil cell)."], "structure": {"cell": {"a": 6.195, "b": 6.494, "c": 6.13, "beta": 100.67}, "sites": [["Ba", "2e", 0.1512, 0.25, 0.3205], ["Ti", "2e", 0.5795, 0.25, 0.9421], ["S", "2e", 0.8876, 0.25, 0.8094], ["S", "4f", 0.3661, 0.5117, 0.7479]], "relaxed_in": "r²SCAN+rVV10", "starting_structure": "a calculated one from the Alexandria database"}, "ground_state": {"method": "r²SCAN+rVV10", "program": "dft", "energy_above_hull_meV_per_atom": 37, "band_gap_eV": 1.18, "magnetic_order": "none"}, "notes_on_the_results": {"notes": ["With 2% less and more volume (steps of 0.02 in ln V), and the shape and atoms relaxed, the pressure changes by +0.80 and −0.52 GPa, which is a bulk modulus of 32.8 GPa. Each 1% of volume changes a by 0.22%, b by 0.13% and c by 0.84%, and the angles too.", "The r²SCAN+rVV10 gap changes by −53 meV when squeezed and by +52 meV when stretched, so dE/d ln V is 2.63 eV and dE/dP is −80.2 meV per GPa.", "The least direct gap changes by −30 meV when squeezed and by +29 meV when stretched, so its dE/d ln V is 1.47 eV and its dE/dP is −44.7 meV per GPa.", "The remaining notes are on the crystal's structure and ground state.", "The crystal lies 37 meV per atom above another structure of this formula, one from Alexandria in space group Cc.", "Another structure of this formula, one from the Materials Project in space group P6_3/mmc, lies 26 meV per atom below the crystal."]}, "run_times": {"this_property": ["r²SCAN+rVV10 relaxation in a fixed cell, 9 runs (10 atoms, 150 k-points): from 7 s (3 steps) to 28 s (5 steps) on 16 vCPUs, summing to 1.9 min.", "r²SCAN+rVV10 single point with band energies, 3 runs (10 atoms, 36 k-points, bands at 71 k-points): 5 to 7 s each on 16 vCPUs (AMD EPYC), summing to 18 s.", "Together these used 36 vCPU-minutes."]}}